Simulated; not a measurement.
{"formula": "Zn2SnO4", "space_group": "Cmmm", "property": "point defect", "of": {"defect": "interstitial Sn"}, "method": {"name": "r²SCAN supercell at one k-point, searched from several starting structures in PBEsol, corrected for its size, and set against HSE06's band edges", "program": "VASP 6.6.1, with our DFT code for the band edges and the permittivity, and pydefect 0.10.1 for the correction"}, "notes": ["Charges from +4 to 0 were calculated, in a supercell of 63 atoms whose images lie 9.5 Å apart. There, at one mean-value k-point, away from Γ, VASP relaxed 15 defect structures with PBEsol, and then, with r²SCAN, the best at each charge that the defect held. A relaxation stops, often at its first step in the second functional, once it is predicted to gain under 4 meV more in the first or 8 meV in the second, and that gain is counted. One that runs out of steps may have up to 50 meV left. The size correction (after Kumagai and Oba) uses a static permittivity of 9 to 41 by axis.", "Only its likeliest places were calculated, so a lower one may have been missed.", "The remaining notes are on the crystal's structure and ground state.", "The gap of an oxide of Zn, Cd, In or tetravalent Sn in r²SCAN is often half the real one."], "caution": "Some of these results are doubtful; see the notes after them.", "values": {"stable_charges": null, "transition_levels": null, "formation_energy_with_fermi_level_at_valence_band_top_eV": null, "formation_energy_with_fermi_level_in_mid_gap_eV": null}, "structure": {"cell": {"a": 5.701, "b": 8.912, "c": 3.222}, "sites": [["Zn", "4i", 0, 0.163, 0], ["Sn", "2c", 0.5, 0, 0.5], ["O", "4g", 0.2533, 0, 0], ["O", "4j", 0, 0.2759, 0.5]], "relaxed_in": "r²SCAN", "starting_structure": "a guess, made by putting other elements into another crystal's structure, and relaxing or resizing it with learned potentials"}, "ground_state": {"method": "r²SCAN", "program": "our DFT code", "energy_above_hull_meV_per_atom": 51, "magnetic_order": "none"}, "notes_on_the_results": {"notes": ["The band edges are HSE06's, by our DFT code, 2.5 eV apart. Aligned by the mean electrostatic potential, HSE06's valence-band top lies 0.89 eV below r²SCAN's, and its conduction-band bottom 0.27 eV above r²SCAN's, whose gap is 1.33 eV with the supercell's settings. These values leave out spin–orbit coupling, which hardly changes the ground state's gap. Unless it is said below, a deep level stays put while those edges move, so its depth changes by that edge's shift.", "The defect's levels aren't settled, since at a charge of +4, +2 and 0 the whole cell rearranged. Started from the same rearrangement, the perfect supercell gains nothing that matters in PBEsol, so the rearrangement is the defect's own, and reaches too far for this cell.", "These further numbers aren't settled. States at a charge of +4, +2 and 0 aren't counted, since the whole cell rearranged. If they are counted, then by r²SCAN's own states, at +4, +2 and 0, the charge is +4 throughout the gap, the uncounted state at a charge of +2 misses being stable by 0.91 eV and the uncounted state at a charge of 0 misses being stable by 2.92 eV. A carrier in a wide orbital is counted from its band edge there, and moves with it from r²SCAN to HSE06. The energy of so spread an electron depends on the cell. At its one k-point, the perfect crystal's lowest empty level lies 0.96 eV above the conduction-band bottom. The formation energy in mid-gap is then −3.37 eV, under the conditions of growth that favour the defect most.", "The remaining notes are on the crystal's structure and ground state.", "Another structure of this formula, one from the Materials Project in space group Imma, lies 32 meV per atom below the crystal."], "on_the_method": {"known_error": "This sort of defect wasn't checked systematically, but donors' levels deeper than 0.1 eV were 0.4 eV from measured ones on average, and anion vacancies' 0.6 eV; formation energies were 0.5 eV off for Schottky and Frenkel pairs, nearly all in halides, and a like calculation of neutral oxygen vacancies was 0.8 eV off."}}, "run_times": {"this_property": ["Our DFT code, r²SCAN single point (7 atoms, 120 k-points): 4 s on 4 vCPUs (AMD EPYC).", "Our DFT code, HSE06 single point with band energies (7 atoms, 225 k-points, bands at 3 k-points): 39 s on 16 vCPUs (AMD EPYC).", "Our DFT code, r²SCAN single point with band energies (7 atoms, 250 k-points, bands at 4 k-points): 6 s on 4 vCPUs (AMD EPYC).", "Our DFT code, r²SCAN DFPT Γ-point phonons, permittivity and Born charges with their ground state (7 atoms, 288 k-points, further k-points of its own for the field's response): 37 s on 16 vCPUs (AMD EPYC).", "pydefect, finite-size charge corrections, 17 runs: 2 to 3 s each on 4 vCPUs (AMD EPYC), summing to 43 s.", "Its runs, timed or not, include those on the perfect crystal, and any on an element, but not those behind its hull of competing phases."]}}